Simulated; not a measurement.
{"formula": "ScGaF6", "space_group": "Fm-3m", "property": "spin–orbit splittings at the band edges", "method": {"name": "r²SCAN with spin–orbit coupling", "program": "dft", "known_error": "In our tests on 11 semiconductors with no atom heavier than tellurium, r²SCAN's split-off energies were typically 5% under the measured ones (in Carrier and Wei, arXiv:cond-mat/0403409), while its gaps are usually too narrow, and its spin splittings have had only one test against measurement (Sakano et al., arXiv:1205.3005)."}, "notes": ["The bands, and so the gap, were made self-consistent with spin–orbit coupling, with no atom moved.", "The crystal has an inversion, which with time reversal keeps every level twofold, so no band's spins are split.", "The remaining notes are on the crystal's structure and ground state.", "The gap of a halide in r²SCAN is typically 25 to 35% too narrow, by our tests."], "caution": "The crystal's structure or ground state is in some doubt; see the notes after the results.", "structure": {"cell": {"a": 7.789}, "sites": [["Sc", "4a", 0, 0, 0], ["Ga", "4b", 0.5, 0.5, 0.5], ["F", "24e", 0.2582, 0, 0]], "relaxed_in": "r²SCAN", "starting_structure": "a calculated one from the Alexandria database"}, "values": {"r²SCAN_gap_without_the_coupling_eV": 7.5, "r²SCAN_gap_with_the_coupling_eV": 7.49, "valence_top_at": "Γ", "conduction_bottom_at": "Γ", "valence_split_off_energy_eV": 0.033, "valence_spin_splitting_meV": 0, "valence_spin_splitting_coefficient_α_eV_Å": 0, "conduction_spin_splitting_meV": 0, "conduction_spin_splitting_coefficient_α_eV_Å": 0}, "ground_state": {"method": "r²SCAN", "program": "dft", "energy_above_hull_meV_per_atom": 6, "magnetic_order": "none"}, "notes_on_the_results": {"notes": ["Without the coupling, the valence edge at Γ is a threefold level. With it, the edge there is fourfold, counting spins, and a twofold level lies 33 meV lower, which is the split-off energy.", "Without the coupling, the conduction edge at L has three levels within 77 meV. With it, the second pair of levels there lies 72 meV higher than the first, and the third 88 meV higher. The closest fit to one threefold level has a split-off energy of 27 meV. That doesn't count as a value, since unrelated levels can fit so small an energy by chance.", "The remaining notes are on the crystal's structure and ground state.", "The crystal lies 6 meV per atom above another structure of this formula, one from our own calculations in space group R-3."]}, "run_times": {"this_property": ["r²SCAN+SOC single point with band energies (8 atoms, 4×4×4 k-mesh, with a search for the band edges over many further k-points): 5 s on 16 vCPUs (AMD EPYC)."]}}